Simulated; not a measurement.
{"formula": "CdZnTe2", "space_group": "R3m", "property": "a calculation that gave no result", "of": {"calculation": "a switching path"}, "method": {"name": "a switching path, for the crystal as relaxed in r²SCAN+rVV10", "program": "The DFT code for the ground state"}, "notes": ["The remaining notes are on the crystal's structure and ground state.", "The gap in r²SCAN+rVV10 is typically 20 to 30% too narrow, by our tests.", "With spin–orbit coupling a gap in r²SCAN+rVV10 is usually too narrow, so it needn't be nearer the real one than the gap without."], "structure": {"cell": {"a": 4.446, "c": 21.933}, "sites": [["Cd", "3a", 0, 0, 0], ["Zn", "3a", 0, 0, 0.4977], ["Te", "3a", 0, 0, 0.128], ["Te", "3a", 0, 0, 0.6176]], "relaxed_in": "r²SCAN+rVV10", "starting_structure": "a calculated one from the Alexandria database"}, "ground_state": {"method": "r²SCAN+rVV10", "program": "dft", "energy_above_hull_meV_per_atom": 21, "magnetic_order": "none"}, "notes_on_the_results": {"notes": ["The polarisation would be the change from a reference, a non-polar structure halfway to the reversed crystal, and each one that DFT was given couldn't be relaxed, or changed too far as it relaxed. The search found only far references, which take a large shear, or a shift of over 1.2 Å for some atom or 0.56 Å as a root mean square. A real crystal may well not switch by so long a route.", "The remaining notes are on the crystal's structure and ground state.", "Another structure of this formula, one from the Materials Project in space group I-42d, lies 18 meV per atom below the crystal."]}, "run_times": {"this_calculation": ["The learned potential PET-OMat, screening of polarisation-switching paths (4 atoms, 2 paths): 14 s on 4 vCPUs (AMD EPYC).", "r²SCAN+rVV10 relaxation, 3 runs (4 atoms): from 22 s (392 k-points, 5 steps) to 27 s (75 k-points, 14 steps) on 4 vCPUs (AMD EPYC), summing to 72 s.", "r²SCAN+rVV10 relaxation, 3 runs (4 atoms): from 11 s (1,936 k-points, 4 steps) to 26 s (2,048 k-points, 5 steps) on 16 vCPUs (AMD EPYC), summing to 53 s.", "Together these used 20 vCPU-minutes."]}}